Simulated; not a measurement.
{"formula": "BaFeGe2", "space_group": "C2/m", "property": "Bader charges", "method": {"name": "r²SCAN, with Bader's analysis of the density", "program": "our DFT code", "known_error": "In our tests on over 100 crystals, our DFT code's and VASP's mean charges of an element differed by 0.01 e in the median, and by about 0.3 e at most, in perchlorates, where our DFT code's match a calculation with all the electrons."}, "notes": ["Sites are numbered by element in the order of the structure's list, and are given only where an element's atoms differ by 0.05 e or more.", "A Bader charge is not an oxidation state: in a salt it's usually smaller, and in an alloy it also counts how the atoms share the space.", "Our own script averages the atoms' charges, and gives any maximum of the density on a bond between two like atoms of a non-metal or metalloid to those atoms.", "Electrons between the atoms, as in an electride, count as an atom's unless the density has a maximum there.", "The remaining notes are on the crystal's structure and ground state.", "r²SCAN puts the magnetic metals Cr, Fe and Co too low in energy beside many of their compounds, so one that has been made can seem unstable, most of all where that element is among its competing phases.", "r²SCAN can give a metal moments that are too large, or that the real one lacks, and can choose the wrong order."], "caution": "The crystal's structure or ground state is in some doubt; see the notes after the results.", "values": {"mean_charges_e": {"Ba": 1.22, "Fe": 0.22, "Ge": -0.72}, "charges_of_unlike_sites_e": {"Ge1": -0.65, "Ge2": -0.79}, "mean_basin_volumes_Å3": {"Ba": 26.0, "Fe": 15.8, "Ge": 25.5}}, "structure": {"cell": {"a": 17.417, "b": 4.825, "c": 4.418, "beta": 90.43}, "sites": [["Ba", "4i", 0.1025, 0, 0.2448], ["Fe", "4i", 0.3119, 0, 0.2738], ["Ge", "4i", 0.2488, 0, 0.7695], ["Ge", "4i", 0.4564, 0, 0.2577]], "relaxed_in": "r²SCAN", "starting_structure": "a guess, made by putting other elements into a known structure and scaling its cell"}, "ground_state": {"method": "r²SCAN", "program": "our DFT code", "energy_above_hull_meV_per_atom": 190, "magnetic_order": "antiferromagnetic"}, "notes_on_the_results": {"notes": ["The remaining notes are on the crystal's structure and ground state.", "The crystal's relaxation began in space group Cmcm with 8 atoms in the primitive cell, and didn't keep that symmetry.", "Against the structure on which the magnetic orders were first compared, the lowest one's relaxation strains the crystal by up to 2.2% and shifts atoms by up to 0.12 Å."]}, "run_times": {"this_property": ["Our DFT code, r²SCAN single point with Bader charges (16 atoms, 288 k-points, spin-polarised): 2.1 min on 16 vCPUs (Intel Xeon)."]}}